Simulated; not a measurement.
{"title": "On fluorinated β-Ga₂O₃(010), with 11.6 F per nm², one Ga atom takes 2 hfac in exchange for the surface's halide", "sort": "ligand exchange", "process": "A model of a step in thermal atomic layer etching. Materials and reagents are varied systematically, so this pair needn't be a known or workable etch.", "surface": "fluorinated β-Ga₂O₃(010), with 11.6 F per nm². The reacting atom is one of the top Ga atoms, chosen for its bonds to F. It starts with 3 F and 2 O as neighbours, of which no F is terminal.", "notation": "Each energy is that of its equation's right side less the left, so it's negative where energy is released. What isn't in square brackets is a gas. hfac is hexafluoroacetylacetonate.", "series": [{"series": "On fluorides and fluorinated surfaces, a metal atom takes 2 hfac in exchange for the surface's halide", "what_changes": "the surface", "here": "fluorinated β-Ga₂O₃(010), with 11.6 F per nm²"}, {"series": "On fluorinated β-Ga₂O₃(010), with 11.6 F per nm², one Ga atom takes 2 of an anionic ligand in exchange for the surface's halide", "what_changes": "the ligand", "here": "hfac"}, {"series": "On fluorinated β-Ga₂O₃(010), with 11.6 F per nm², one Ga atom takes one hfac after another", "what_changes": "their number", "here": 2}], "method": {"slab": "The slab was cut from the bulk crystal, with 6 planes, of which the lowest 2 are held. Some of the top layer's O were each exchanged for two F, at places that were sought with the learned potential PET-MAD and ranked in r²SCAN+rVV10. Its back has the same ending, which is held too. For this record DFT relaxed all but the 48 held atoms of the slab's 136 (Ga₄₈O₅₆F₃₂), in a periodic cell of 11.59 by 12.21 Å at 104° (1.37 nm²) that is 30 Å high.", "dft": "Plane-wave PAW DFT in our DFT code, with a cutoff of 570 eV (around which the plane waves fade out), the Γ point alone, Gaussian smearing of 0.02 eV and a dipole correction. Each gas is one molecule in a box, at the same cutoff. Structures were converged on r²SCAN+rVV10's own forces, to 0.03 eV/Å unless a doubt says otherwise, by our optimiser, in which a learned potential only chooses the next point. Each energy is then a single point with a search for lower electronic states, magnetic ones included. The values in HSE06-D3(BJ), rev-vdW-DF2, RPBE and ωB97M-V are such single points on r²SCAN+rVV10's structures, and not those methods' own minima or saddles. RPBE has no dispersion term, so can put a state that dispersion binds, as it does a large adsorbed molecule, far too high.", "search": "Each changed surface was searched with the potential PET-MAD-S 1.6, learned from r²SCAN without spin, with D3(BJ) added, in 144 to 624 relaxations from random starts, short hot dynamics, ligands placed anew and hops of anions. Only forms in which every ligand is whole and bonded to the reacting atom, and no other metal atom has moved by over 1.6 Å, were counted. Those counts include a deeper search, from new starts and with more moves of anions, for the surface with 2 hfac on its Ga atom and 2 F fewer and the surface without its Ga atom and 3 F. The vacancy was also searched without the limit on moves. Molecules' shapes and spins were searched with the learned potential OrbMol-v2. DFT relaxed the lowest one or few of each, and its own lowest is given. A lower form may exist."}, "known_errors": ["This sort missed our check against the temperatures at which chlorosilanes and TiCl₄ begin to etch fluoride powders, which tests only an order. Over 17 cases, the energy of an atom's whole removal from one flat face in r²SCAN+rVV10 put 28 of 38 like pairs (74%) in the measured order, where the mark was 75% and chance gives 50%. Those cases rest on seven slabs, and no other ligand or sort of surface was tested.", "A search with twice the effort and another seed led DFT to a form of one of the changed surfaces over 0.1 eV lower in 11 of 46 repeated cases (by up to 1.33 eV). Those repeats were made without any deeper search. On halides, slabs with 1.5 to 2.1 times the atoms changed 12 cases' energies by 0.076 eV on average (2.1% of their mean size), and by at most 0.22. VASP, on the same structures and where it found the same total moments, changed 26 cases' energies by 0.035 eV on average (1.3% of their mean size), and by at most 0.18. A finer k-mesh changed 24 cases' energies by 0.007 eV on average (0.2% of their mean size), and by at most 0.08.", "With two or more ligands on the atom, one search alone can miss a far lower form. ", "Molecules and crystals passed our check of the changes between like cases, against measured or tabulated enthalpies, which include the vibrations that these energies lack. r²SCAN+rVV10's mean errors, with their shares of the enthalpies' mean size, were 0.17 eV (5%) for 19 sublimations of halides, 0.10 eV (9%) for 13 gaseous dimers and adducts, 0.31 eV (33%) for 9 gas reactions that each exchange two to four F for Cl (half of it from InF₃ alone) and 0.33 eV (35%) for 4 reactions that form gaseous acetylacetonates. In the first two groups its values mostly lie above the enthalpies. On r²SCAN+rVV10's structures the four shares were 4, 8, 50 and 52% in HSE06-D3(BJ); 11, 10, 39 and 46% in rev-vdW-DF2; 43, 42, 41 and 53% in RPBE; 4, 5, 35 and 24% in ωB97M-V.", "Energies are electronic ones, extrapolated to no smearing, with no zero-point, thermal or entropy terms and no spin–orbit coupling. They hold for this slab and coverage, and the slab's size wasn't varied for this case.", "These are differences between minima. No barrier was calculated, nor any decomposition of the ligands, and each gas is the one written molecule, though some would condense or form larger ones."], "values": [{"quantity": "energy to take up the last ligand from its acid", "definition": "[the surface with 1 hfac on its Ga atom and 1 F fewer] + Hhfac → [the surface with 2 hfac on its Ga atom and 2 F fewer] + HF", "eV": {"r²SCAN+rVV10": 0.28, "HSE06-D3(BJ)": 0.57, "rev-vdW-DF2": 0.6, "RPBE": 2.07, "ωB97M-V": 0.31}, "agreement": "The 4 methods with dispersion agree on the sign, and span 0.32 eV, or 114% of r²SCAN+rVV10's value. RPBE, without dispersion, has the same sign as r²SCAN+rVV10."}, {"quantity": "energy for the atom to leave with its ligands", "definition": "[the surface with 2 hfac on its Ga atom and 2 F fewer] → [the surface without its Ga atom and 3 F] + GaF(hfac)₂", "eV": {"r²SCAN+rVV10": 4.35, "HSE06-D3(BJ)": 3.38, "rev-vdW-DF2": 3.02, "RPBE": -0.75, "ωB97M-V": 4.26}, "agreement": "The 4 methods with dispersion agree on the sign, and span 1.33 eV, or 31% of r²SCAN+rVV10's value. RPBE, without dispersion, has the opposite sign to r²SCAN+rVV10."}, {"quantity": "energy for the atom to leave as its plain halide", "definition": "[the starting surface] → [the surface without its Ga atom and 3 F] + GaF₃", "eV": {"r²SCAN+rVV10": 4.97, "HSE06-D3(BJ)": 4.35, "rev-vdW-DF2": 3.98, "RPBE": 2.21, "ωB97M-V": 4.9}, "agreement": "The 4 methods with dispersion agree on the sign, and span 0.99 eV, or 20% of r²SCAN+rVV10's value. RPBE, without dispersion, has the same sign as r²SCAN+rVV10."}, {"quantity": "energy of the whole removal from this site", "definition": "[the starting surface] + 2 Hhfac → [the surface without its Ga atom and 3 F] + GaF(hfac)₂ + 2 HF", "eV": {"r²SCAN+rVV10": 3.89, "HSE06-D3(BJ)": 3.36, "rev-vdW-DF2": 3.2, "RPBE": 1.83, "ωB97M-V": 3.84}, "agreement": "The 4 methods with dispersion agree on the sign, and span 0.69 eV, or 18% of r²SCAN+rVV10's value. RPBE, without dispersion, has the same sign as r²SCAN+rVV10."}, {"quantity": "energy of the vacancy's healing", "definition": "[the surface without its Ga atom and 3 F] → [the surface without its Ga atom and 3 F, with its other metal atoms free to change sites]", "eV": {"r²SCAN+rVV10": -1.22, "HSE06-D3(BJ)": -1.05, "rev-vdW-DF2": -0.94, "RPBE": -0.64, "ωB97M-V": -1.12}, "agreement": "The 4 methods with dispersion agree on the sign, and span 0.28 eV, or 23% of r²SCAN+rVV10's value. RPBE, without dispersion, has the same sign as r²SCAN+rVV10."}], "notes": ["In the search for the surface with 1 hfac on its Ga atom and 1 F fewer, the learned potential met a form 0.43 eV below its own lowest, in which a ligand was no longer bonded to the reacting atom, and which DFT didn't calculate. That form was passed over, so the state may be metastable.", "In the search for the surface with 2 hfac on its Ga atom and 2 F fewer, the learned potential met a form 1.46 eV below its own lowest, in which a ligand was no longer bonded to the reacting atom, and which DFT didn't calculate. That form was passed over, so the state may be metastable.", "The energies of leaving and removal are to the vacancy at the atom's own site. Adding the energy of healing gives them once its neighbours have moved."], "states": {"about": "All of these are r²SCAN+rVV10's, unless a key names another method. An atom's number is its place in the cell, and a bonded neighbour is any atom within about 1.3 times the sum of the covalent radii. A slab's gap and edges are those of the whole thin slab at its k-points, surface states and underside included, so they aren't the material's own. Where a molecule has no bound empty level, its LUMO is a state of its box. The dipole is the whole cell's, and is positive where its positive end is on top. Numbers differ from state to state. Positions are those of the reacting atom, its ligands and their bonded neighbours, or of the atoms around a vacancy, with the vacuum along +z.", "each": [{"state": "the starting surface", "formula": "Ga₄₈O₅₆F₃₂", "bonded_neighbours_Å": {"Ga125": "O102 1.85, O116 1.87, F109 1.93, F131 1.94, F129 1.98"}, "bonds_that_tie_it_to_the_surface_Å": {"Ga125": [1.85, 1.87, 1.93, 1.94, 1.98]}, "bader_charges_e": {"Ga125": 2.11}, "gap_eV": {"r²SCAN+rVV10": 3.34, "HSE06-D3(BJ)": 4.58}, "band_edges_from_the_vacuum_eV": {"r²SCAN+rVV10": {"highest_filled": -8.92, "lowest_empty": -5.59}, "HSE06-D3(BJ)": {"highest_filled": -9.83, "lowest_empty": -5.24}}, "dipole_e_Å": 0.0, "positions_Å": "O102 4.33 -0.01 13.62; F109 5.69 2.14 14.81; O116 2.88 2.11 14.84; Ga125 4.26 0.91 15.23; F129 5.79 0.00 16.08; F131 2.89 0.00 16.27"}, {"state": "the surface with 1 hfac on its Ga atom and 1 F fewer", "formula": "Ga₄₈C₅HO₅₈F₃₇", "other_starts_relaxed_by_dft_lie_higher_by_eV": [0.0, 0.12, 0.15], "bonded_neighbours_Å": {"Ga125": "O116 1.89, O102 1.89, O148 1.94, O136 2.20, F109 1.93, F129 2.09"}, "bonds_that_tie_it_to_the_surface_Å": {"Ga125": [1.89, 1.89, 1.93, 2.09]}, "ligands'_bonds_to_metal_atoms_Å": ["hfac: O136–Ga125 2.20, O136–Ga127 2.00, O148–Ga125 1.94"], "rise_from_its_starting_place_Å": 0.11, "bader_charges_e": {"Ga125": 2.1, "O136": -1.23, "O148": -1.18, "sum over the ligands": -0.62}, "gap_eV": {"r²SCAN+rVV10": 3.28, "HSE06-D3(BJ)": 4.24}, "dipole_e_Å": 0.51}, {"state": "the surface with 2 hfac on its Ga atom and 2 F fewer", "formula": "Ga₄₈C₁₀H₂O₆₀F₄₂", "other_starts_relaxed_by_dft_lie_higher_by_eV": [0.11, 0.11, 0.13, 0.13], "bonded_neighbours_Å": {"Ga125": "O116 1.84, O102 1.91, O149 1.92, O135 2.07, F129 1.89"}, "bonds_that_tie_it_to_the_surface_Å": {"Ga125": [1.84, 1.89, 1.91]}, "ligands'_bonds_to_metal_atoms_Å": ["hfac: O135–Ga125 2.07, O135–Ga127 2.17, O147–Ga125 2.52, O147–Ga126 2.00", "hfac: O149–Ga125 1.92, O161–Ga119 2.03"], "rise_from_its_starting_place_Å": 0.11, "bader_charges_e": {"Ga125": 2.09, "O135": -1.22, "O147": -1.2, "O149": -1.26, "O161": -1.21, "sum over the ligands": -1.36}, "gap_eV": {"r²SCAN+rVV10": 1.86, "HSE06-D3(BJ)": 2.68}, "band_edges_from_the_vacuum_eV": {"r²SCAN+rVV10": {"highest_filled": -7.07, "lowest_empty": -5.21}, "HSE06-D3(BJ)": {"highest_filled": -7.57, "lowest_empty": -4.89}}, "dipole_e_Å": 0.71, "positions_Å": "O102 4.33 0.08 13.77; O116 2.76 2.16 14.90; Ga119 8.80 3.97 15.05; Ga125 4.25 1.18 15.34; Ga126 7.49 -0.96 15.24; Ga127 1.46 -0.95 15.19; F129 5.77 2.09 14.67; O135 3.02 -0.08 16.43; C136 3.27 -0.65 17.55; C137 2.03 -1.21 18.26; F138 1.34 -0.23 18.84; F139 2.32 -2.13 19.16; F140 1.22 -1.78 17.32; C141 4.50 -0.84 18.16; C142 5.75 -0.69 17.58; C143 6.97 -1.09 18.43; F144 7.62 0.01 18.81; F145 6.64 -1.79 19.51; F146 7.79 -1.84 17.68; O147 6.01 -0.28 16.40; H148 4.48 -1.26 19.15; O149 4.88 1.98 16.96; C150 4.80 2.87 17.85; C151 3.62 2.71 18.82; F152 3.26 3.84 19.43; F153 2.55 2.20 18.21; F154 3.98 1.82 19.79; C155 5.73 3.85 18.18; C156 6.89 4.23 17.47; C157 7.84 5.16 18.26; F158 8.76 4.41 18.87; F159 8.46 6.02 17.46; F160 7.20 5.87 19.20; O161 7.22 3.88 16.31; H162 5.53 4.40 19.08"}, {"state": "Hhfac", "formula": "C₅H₂O₂F₆", "bonded_neighbours_Å": {"H1": "O14 1.01"}, "bader_charges_e": {"H1": 0.65, "O14": -1.16}}, {"state": "HF", "formula": "HF", "bonded_neighbours_Å": {"H1": "F2 0.92"}, "bader_charges_e": {"H1": 0.72, "F2": -0.72}}, {"state": "the surface without its Ga atom and 3 F", "formula": "Ga₄₇O₅₆F₂₉", "other_starts_relaxed_by_dft_lie_higher_by_eV": [0.31], "bonded_neighbours_Å": {"Ga125": "F129 1.74, O103 1.90, O102 1.94, O115 1.96, O113 2.07", "O115": "Ga117 1.78, Ga99 1.89, Ga125 1.96", "O102": "Ga81 1.84, Ga98 1.87, Ga125 1.94", "Ga117": "F131 1.72, F110 1.94, O115 1.78, O90 1.88", "F129": "Ga125 1.74", "F127": "Ga124 1.72", "Ga97": "O112 1.91, O101 1.92, O85 1.93, O105 2.07, O73 2.13, F110 1.94", "Ga124": "F127 1.72, F109 1.87, O114 1.83, O101 1.87"}, "gap_eV": {"r²SCAN+rVV10": 3.19, "HSE06-D3(BJ)": 4.46}, "dipole_e_Å": -0.48, "positions_Å": "Ga97 4.27 13.74 13.60; O102 1.35 11.76 13.66; O115 -0.17 13.72 14.86; Ga117 1.11 14.94 15.05; Ga124 4.48 10.82 15.21; Ga125 -0.06 11.77 14.98; F127 4.19 11.77 16.62; F129 -0.16 11.69 16.72"}, {"state": "GaF(hfac)₂", "formula": "GaC₁₀H₂O₄F₁₃", "bonded_neighbours_Å": {"Ga1": "F2 1.74, O17 1.90, O3 1.90, O29 1.98, O15 1.98"}, "bader_charges_e": {"Ga1": 2.08, "F2": -0.73, "O3": -1.21, "O15": -1.19, "O17": -1.21, "O29": -1.19}, "homo_lumo_gap_eV": {"r²SCAN+rVV10": 3.5, "HSE06-D3(BJ)": 4.36}, "positions_Å": "Ga1 11.21 10.04 7.79; F2 11.65 10.11 6.10; O3 10.13 11.40 8.56; C4 8.86 11.46 8.57; C5 8.34 12.77 9.18; F6 8.75 12.86 10.45; F7 8.82 13.82 8.51; F8 7.01 12.84 9.17; C9 7.96 10.51 8.11; C10 8.42 9.29 7.61; C11 7.40 8.23 7.18; F12 6.14 8.69 7.21; F13 7.66 7.81 5.94; F14 7.47 7.18 8.01; O15 9.61 8.93 7.48; H16 6.91 10.71 8.17; O17 11.82 8.61 8.88; C18 12.93 8.52 9.50; C19 13.11 7.16 10.18; F20 13.04 6.18 9.28; F21 12.13 6.97 11.08; F22 14.28 7.07 10.82; C23 13.91 9.49 9.61; C24 13.73 10.75 9.04; C25 14.81 11.83 9.25; F26 14.31 12.81 10.01; F27 15.90 11.34 9.86; F28 15.17 12.35 8.08; O29 12.74 11.15 8.38; H30 14.80 9.27 10.17"}, {"state": "GaF₃", "formula": "GaF₃", "bonded_neighbours_Å": {"Ga1": "F4 1.72, F2 1.72, F3 1.72"}, "bader_charges_e": {"Ga1": 2.07, "F4": -0.69}}, {"state": "the surface without its Ga atom and 3 F, with its other metal atoms free to change sites", "formula": "Ga₄₇O₅₆F₂₉", "other_starts_relaxed_by_dft_lie_higher_by_eV": [0.27, 0.5], "bonded_neighbours_Å": {"Ga124": "O112 1.88, O114 1.89, O102 1.91, O103 1.95, F127 1.94", "O114": "Ga116 1.81, Ga124 1.89, Ga99 1.94", "O102": "Ga81 1.82, Ga98 1.89, Ga124 1.91", "Ga116": "F130 1.72, F126 1.92, O114 1.81, O90 1.85", "F127": "Ga125 1.87, Ga124 1.94", "Ga97": "O85 1.89, O111 1.89, O101 1.93, O105 2.02, O73 2.20, F126 1.94", "Ga98": "O86 1.87, O112 1.88, O102 1.89, O107 1.96, O74 1.98", "Ga125": "F128 1.86, F127 1.87, F110 1.90, F109 1.90, O103 2.02, O104 2.03"}, "gap_eV": {"r²SCAN+rVV10": 3.37, "HSE06-D3(BJ)": 4.61}, "dipole_e_Å": -0.31}]}, "run_times": ["r²SCAN+rVV10 relaxation in our DFT code, with the learned potential PET-MAD choosing the steps, 16 runs (132 to 162 atoms): 33 to 250 s each on 16 vCPUs (AMD EPYC, Intel Xeon).", "r²SCAN+rVV10 single point in our DFT code, with a search for lower electronic states, 16 runs (132 to 162 atoms): 56 to 189 s each on 16 vCPUs (AMD EPYC).", "search for low forms with the learned potential PET-MAD and D3(BJ), 5 runs (132 to 162 atoms): 1,582 to 3,762 s each on 16 vCPUs (AMD EPYC, Intel Xeon).", "search for low forms with the learned potential PET-MAD and D3(BJ), 3 runs (132 to 136 atoms): 1,759 to 1,982 s each on 32 vCPUs (AMD EPYC, Intel Xeon).", "rev-vdW-DF2 single point in our DFT code, with a search for lower electronic states, 5 runs (132 to 162 atoms): 44 to 82 s each on 16 vCPUs (AMD EPYC).", "RPBE single point in our DFT code, with a search for lower electronic states, 5 runs (132 to 162 atoms): 32 to 86 s each on 16 vCPUs (AMD EPYC).", "HSE06-D3(BJ) single point in our DFT code, with a search for lower electronic states, 3 runs (132 to 136 atoms): 14 to 20 s each on one H200.", "ωB97M-V single point in our DFT code, with a search for lower electronic states, 3 runs (132 to 136 atoms): 28 to 46 s each on one H200.", "HSE06-D3(BJ) single point in our DFT code, with a search for lower electronic states, 2 runs (149 to 162 atoms): 495 to 1,071 s each on 16 vCPUs (AMD EPYC, Intel Xeon).", "ωB97M-V single point in our DFT code, with a search for lower electronic states, 2 runs (149 to 162 atoms): 1,481 to 2,049 s each on 16 vCPUs (AMD EPYC).", "search for a molecule's low forms with the learned potential OrbMol-v2, 4 runs (2 to 30 atoms): 16 to 234 s each on 8 vCPUs (AMD EPYC).", "r²SCAN+rVV10 relaxation of a molecule in our DFT code, with the learned potential OrbMol-v2 choosing the steps, 4 runs (2 to 30 atoms): 12 to 94 s each on 16 vCPUs (AMD EPYC).", "r²SCAN+rVV10 single point of a molecule in our DFT code, with a search for lower electronic states, 2 runs (15 to 30 atoms): 29 to 75 s each on 16 vCPUs (AMD EPYC).", "rev-vdW-DF2 single point of a molecule in our DFT code, with a search for lower electronic states, 2 runs (15 to 30 atoms): 20 to 58 s each on 16 vCPUs (AMD EPYC).", "RPBE single point of a molecule in our DFT code, with a search for lower electronic states, 2 runs (15 to 30 atoms): 13 to 35 s each on 16 vCPUs (AMD EPYC).", "HSE06-D3(BJ) single point of a molecule in our DFT code, with a search for lower electronic states, 2 runs (15 to 30 atoms): 18 to 19 s each on one H200.", "ωB97M-V single point of a molecule in our DFT code, with a search for lower electronic states, 2 runs (15 to 30 atoms): 22 to 32 s each on one H200.", "r²SCAN+rVV10 single point of a molecule in our DFT code, with a search for lower electronic states, 2 runs (2 to 4 atoms): 29 to 32 s each on 8 vCPUs (AMD EPYC).", "rev-vdW-DF2 single point of a molecule in our DFT code, with a search for lower electronic states, 2 runs (2 to 4 atoms): 18 to 20 s each on 8 vCPUs (AMD EPYC).", "RPBE single point of a molecule in our DFT code, with a search for lower electronic states, 2 runs (2 to 4 atoms): 9 to 10 s each on 8 vCPUs (AMD EPYC).", "HSE06-D3(BJ) single point of a molecule in our DFT code, with a search for lower electronic states, 2 runs (2 to 4 atoms): 19 to 23 s each on 8 vCPUs (AMD EPYC).", "ωB97M-V single point of a molecule in our DFT code, with a search for lower electronic states, 2 runs (2 to 4 atoms): 61 to 66 s each on 8 vCPUs (AMD EPYC)."]}